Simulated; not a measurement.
{"formula": "Zr5Sn4", "space_group": "P6_3/mcm", "property": "relaxed structure and formation energy", "method": {"name": "r²SCAN", "program": "dft", "known_error": "On alloys and other crystals with few anions or none in our tests, it missed measured formation enthalpies by 0.05 eV per atom and volumes by 1.5% on average. Its competing phases and elements may have used one too. Put on one zero, their energies agreed within 0.13 meV per atom in nine of ten, but about one magnetic run in fifty ended in another state."}, "notes": ["A learned potential took the relaxation's first steps, and DFT finished it. No distortion of lower symmetry was looked for, except any that an order of spins or orbitals brings, so the crystal may be unstable against one.", "The values with spin–orbit coupling rest on a further run, with no atom moved. All the others leave it out.", "The hull is built from a list of measured and predicted phases of these elements, in the same method. Most of those were relaxed by a learned potential and then loosely by DFT, which in a few left the potential's cell as it was.", "In our tests the cohesive energies of 22 transition metals missed by 0.4 eV per atom on average, and a compound carries its elements' errors in proportion.", "The states at the Fermi level are averaged over about 0.1 eV.", "A label such as Zr1 counts that element's sites, in the structure's order.", "The formation energy is relative to ω-Zr (lower in r²SCAN than its usual form) and grey Sn.", "r²SCAN puts grey tin, the reference for Sn, about 0.1 eV per atom too far below white tin, the metal (against the real difference in Mehl et al., arXiv:2010.07168). So a metal's formation energy can be about 0.1 eV too high for each Sn atom, as our fit to measured intermetallics also finds, with a wide scatter. That changes its energy above the hull only where elemental Sn is a competing phase."], "values": {"formation_energy_eV_per_atom": -0.65, "energy_above_hull_meV_per_atom": 0, "cohesive_energy_eV_per_atom": 5.26, "band_gap_eV": 0.0, "states_at_fermi_level_per_eV_per_atom": 0.48, "unenhanced_sommerfeld_coefficient_mJ_per_K2_per_mol_of_atoms": 1.13, "density_g_per_cm3": 7.69, "volume_Å3_per_atom": 22.32, "magnetic_order": "none", "formation_energy_with_spin_orbit_eV_per_atom": -0.652, "band_gap_with_spin_orbit_eV": 0.0, "states_at_fermi_level_with_spin_orbit_per_eV_per_atom": 0.48, "dimensions_of_bonding": 3, "is_polar": false, "nearest_neighbours_Å": {"Zr–Sn": 2.88, "Zr–Zr": 2.98}, "neighbours": {"Zr1": "8 Zr (2 at 2.98 and 6 at 3.53 Å) and 6 Sn at 3.11 Å", "Zr2": "7 Sn at 2.88 to 3.13 Å and 4 Zr at 3.53 Å", "Sn1": "6 Zr at 2.88 Å and 2 Sn at 2.98 Å", "Sn2": "9 Zr at 2.94 to 3.13 Å"}, "lowest_mixture_of_other_formulas": [{"formula": "Zr10Sn7", "space_group": "P-31m", "share_of_atoms": 0.872, "formation_energy_eV_per_atom": -0.637, "structure_is_from": "the Materials Project"}, {"formula": "ZrSn2", "space_group": "Fddd", "share_of_atoms": 0.128, "formation_energy_eV_per_atom": -0.434, "structure_is_from": "the Materials Project"}], "energy_above_that_mixture_meV_per_atom": -38}, "structure": {"cell": {"a": 8.825, "c": 5.957}, "sites": [["Zr", "4d", "1/3", "2/3", 0], ["Zr", "6g", 0.2796, 0, 0.25], ["Sn", "2b", 0, 0, 0], ["Sn", "6g", 0.6126, 0, 0.25]], "relaxed_in": "r²SCAN", "before_relaxation": {"source": "a calculated one from the Materials Project", "space_group": "P6_3/mcm", "cell": {"a": 8.828, "c": 5.955}, "sites": [["Zr", "4d", "1/3", "2/3", 0], ["Zr", "6g", 0.2798, 0, 0.25], ["Sn", "2b", 0, 0, 0], ["Sn", "6g", 0.6129, 0, 0.25]]}}, "notes_on_the_results": {"notes": ["Learned potentials relaxed some other structures of this formula and put them higher, and DFT didn't calculate them, so one may still be lower. The nearest is in space group P4_12_12, and is estimated to lie about 40 meV per atom higher.", "The relaxed crystal is itself among the listed phases, one from the Materials Project, and the Materials Project or the COD lists a sample in its space group.", "No lower state came from starting with parallel or opposed spins."]}, "run_times": {"relaxation_and_ground_state": ["r²SCAN single point, 11 runs: from 18 s (18 atoms, 36 k-points, spin-polarised) to 1.8 min (36 atoms, 48 k-points, spin-polarised, light settings) on 4 vCPUs, summing to 9.1 min.", "r²SCAN relaxation (18 atoms, 175 k-points, 4 steps): 39 s on 4 vCPUs (Intel Xeon 6975P-C).", "r²SCAN single point with band energies (18 atoms, 175 k-points, bands at 78 k-points): 76 s on 4 vCPUs (Intel Xeon Platinum 8259CL).", "r²SCAN single point with density of states (18 atoms, 80 k-points, 640-point k-mesh for the density of states): 18 s on 4 vCPUs (AMD EPYC 9R45).", "r²SCAN+SOC single point with density of states (18 atoms, 80 k-points, 640-point k-mesh for the density of states): 4 s on one H100 GPU.", "Together these used 45 vCPU-minutes and 4 s of an H100."]}}